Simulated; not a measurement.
{"formula": "LiSi2N3", "space_group": "Cmc2_1", "property": "point defect", "of": {"defect": "N vacancy", "site": ["N", "4a", 0, 0.2255, 0.5666]}, "method": {"name": "HSE06 supercell at one k-point, with the atoms held where r²SCAN left them after a search in PBEsol, and corrected for its size", "program": "VASP 6.6.1, with our DFT code for the band gap and the permittivities, and pydefect 0.10.1 for the correction", "known_error": "Seven anion vacancies' levels were 0.5 eV from measured ones on average."}, "notes": ["The remaining notes are on the crystal's structure and ground state.", "The gap in r²SCAN is typically 20 to 30% too narrow, by our tests."], "caution": "Some of these results are doubtful; see the notes after them.", "structure": {"cell": {"a": 9.206, "b": 5.286, "c": 4.778}, "sites": [["Li", "4a", 0, 0.159, 0], ["Si", "8b", 0.1658, 0.3366, 0.4875], ["N", "4a", 0, 0.2255, 0.5666], ["N", "8b", 0.1981, 0.3606, 0.126]], "relaxed_in": "r²SCAN", "starting_structure": "a calculated one from the Materials Project"}, "values": {"host_band_gap_eV": 6.51, "stable_charges": [3, 1, 0, -1, -3], "further_charges_may_be_stable": true, "transition_levels": [{"charges": "+3/+1", "above_valence_band_eV": 0.27, "below_conduction_band_eV": 6.24}, {"charges": "+1/0", "above_valence_band_eV": 3.9, "below_conduction_band_eV": 2.61}, {"charges": "0/-1", "above_valence_band_eV": 4.3, "below_conduction_band_eV": 2.2}, {"charges": "-1/-3", "above_valence_band_eV": 5.59, "below_conduction_band_eV": 0.91}]}, "ground_state": {"method": "r²SCAN", "program": "our DFT code", "energy_above_hull_meV_per_atom": 0, "magnetic_order": "none"}, "notes_on_the_results": {"notes": ["Charges from +3 to −3 were calculated, in a supercell of 96 atoms whose images lie 10.6 Å apart. There, at one mean-value k-point, away from Γ, VASP relaxed 20 defect structures with PBEsol, and then, with r²SCAN, the best at each charge that the defect held. A relaxation stops, often at its first step in the second functional, once it is predicted to gain under 4 meV more in the first or 8 meV in the second, and that gain is counted. One that runs out of steps may have up to 50 meV left. The size correction (after Kumagai and Oba) uses a static permittivity of 7.7 to 9.5 by axis. Of two sites it is on the one that is lowest at a charge of +3, by 0.71 eV in PBEsol. Its other charges were started only there, and on another site its levels may differ.", "VASP then ran HSE06 on seven of the defect's structures and on the perfect cell, with the atoms held. Those are the states that were stable in r²SCAN or might become so, and the hybrid hasn't tested any other charge. The valence-band top is the perfect cell's highest level, moved by r²SCAN's step from its k-point to the true top, and the gap of 6.5 eV is HSE06's by our DFT code.", "As the Fermi level rises through the gap, the defect's charge seems to go from +3 to +1, then 0, then −1, then −3. (+3/+1) lies 0.27 eV above the valence-band top and 6.24 eV below the conduction-band bottom. It takes more than one electron at once (negative U), and there the charge +2 lies 0.15 eV higher. (+1/0) lies 3.90 eV above the valence-band top and 2.61 eV below the conduction-band bottom. (0/−1) lies 4.30 eV above the valence-band top and 2.20 eV below the conduction-band bottom. (−1/−3) lies 5.59 eV above the valence-band top and 0.91 eV below the conduction-band bottom. It takes more than one electron at once, but there the charge −2 lies 0.01 eV higher, so near that a negative U isn't shown.", "Counting from the valence-band top, the study from r²SCAN's energies, in the same gap, has (+3/+1) at 0.30 eV; (+1/0) at 3.92 eV; (0/−1) at 4.49 eV; (−1/−2) at 5.53 eV; (−2/−3) at 5.70 eV.", "At a charge of +3, its 2 nearest Si (at first 1.68 Å away) move about 0.5 Å outwards. At a charge of +1, its 2 nearest Si (at first 1.68 Å away) move about 0.1 Å inwards. At a charge of 0, with one unpaired electron and 63% of the atoms' spin on two Si, its 2 nearest Si (at first 1.68 Å away) move by under 0.05 Å on average. At a charge of −1, its 2 nearest Si (at first 1.68 Å away) move by under 0.05 Å on average. At a charge of −3, its 2 nearest Si (at first 1.68 Å away) move by 0.1 to 0.8 Å inwards.", "That near the valence-band top, and at so high a charge, (+3/+1) may not lie in the gap at all, given the error of the correction for the cell's size.", "The study in r²SCAN has these doubts, which the hybrid hasn't tested. With the Fermi level at the conduction-band bottom, Si on N's site and a distant vacancy of Si together cost 2.3 eV less, so there this vacancy may turn into such a pair. A separate search, for the crystal's doping limits, found this defect lower, with a formation energy at the valence-band top of 12.56 eV at a charge of −2 and 24.80 eV at −4, though perhaps on another site. So a stable charge or a level may be missing or wrong here.", "In the study in r²SCAN, the last hole at a charge of +3 is bound hardly more deeply, if at all, than one that traps itself in the perfect crystal, which gains 0.36 eV with its self-interaction avoided. So it may belong or pass to the host, and that charge may not be stable. HSE06 often makes so wide a gap too narrow, by a few tenths of an eV or, in the widest, by over 2 eV, so levels may lie further from one edge or both than is given, and one just inside the true gap may be missed."]}, "run_times": {"this_property": ["Our DFT code, r²SCAN single point (12 atoms, 96 k-points): 4 s on 4 vCPUs (Intel Xeon 6975P-C).", "Our DFT code, HSE06 single point with band energies (12 atoms, 48 k-points, bands at 6 k-points): 32 s on 16 vCPUs (AMD EPYC).", "Our DFT code, r²SCAN single point with band energies (12 atoms, 216 k-points, bands at 4 k-points): 13 s on 4 vCPUs (Intel Xeon).", "Our DFT code, r²SCAN DFPT Γ-point phonons, permittivity and Born charges with their ground state (12 atoms, 96 k-points, further k-points of its own for the field's response): 46 s on 4 vCPUs (Intel Xeon 6975P-C).", "pydefect, finite-size charge corrections, 29 runs: 1 to 4 s each on 4 vCPUs (AMD EPYC), summing to 68 s.", "Its runs, timed or not, include those on the perfect crystal, and the semilocal search for the defect's structures."]}}